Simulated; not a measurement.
{"formula": "Rb2TlRuCl6", "space_group": "I4/m", "property": "electric field gradients and quadrupole couplings", "method": {"name": "r²SCAN+rVV10", "program": "dft", "known_error": "In our tests on 74 crystals, none a known magnet or with a U, 83 quadrupole couplings lay typically 10% from the measured ones, but small ones can be far off, and in four salts with nearly degenerate d orbitals Fe's Mössbauer splittings were mostly 1.6 to 3 times too large."}, "notes": ["The gradients are for atoms at rest. Vzz is the tensor's principal value of largest size. A coupling is the size of eQVzz/h, for the isotope's tabulated quadrupole moment Q (Stone, IAEA, INDC(NDS)-0833, 2021). A site's number counts its element's sites in the structure's order.", "Spin–orbit coupling is left out, which can move the gradients at and beside Tl. In our tests it moved some heavy elements' by next to nothing, and Bi's in Bi₂Se₃ by over half.", "We haven't compared a gradient at Tl with measurement, so the known error doesn't cover it.", "The gradients are those of the magnetic state, whose order, uneven filling of the orbitals or slight distortion can give a site a gradient or an asymmetry that the structure's symmetry forbids. Where it makes a site's atoms differ, the largest is given. An NQR line leaves out the hyperfine field of that order, which would split it.", "The remaining notes are on the crystal's structure and ground state.", "Without a U, the gap in r²SCAN+rVV10 of a compound with moments on an open d shell can be several times too narrow.", "The magnetic orders were compared without spin–orbit coupling, which is strong on Ru, and can change which is lowest.", "r²SCAN+rVV10 can choose the wrong magnetic order, or give one to a crystal that really has none."], "structure": {"cell": {"a": 7.296, "c": 10.867}, "sites": [["Rb", "4d", 0, 0.5, 0.25], ["Tl", "2a", 0, 0, 0], ["Ru", "2b", 0, 0, 0.5], ["Cl", "4e", 0, 0, 0.278], ["Cl", "8h", 0.2155, 0.348, 0]], "relaxed_in": "r²SCAN+rVV10", "starting_structure": "a calculated one from the Open Quantum Materials Database"}, "values": {"sites": {"Rb": {"Vzz_1e21_V_per_m2": -2.4, "asymmetry": 0.0, "isotope": "87Rb", "quadrupole_coupling_size_MHz": 7.73, "highest_NQR_line_MHz": 3.87}, "Tl": {"Vzz_1e21_V_per_m2": 1.88, "asymmetry": 0.0}, "Ru": {"Vzz_1e21_V_per_m2": -20.7, "asymmetry": 0.0, "isotope": "101Ru", "quadrupole_coupling_size_MHz": 230, "highest_NQR_line_MHz": 69.1}, "Cl1": {"Vzz_1e21_V_per_m2": 15.6, "asymmetry": 0.0, "Vzz_axis": "along c (towards a neighbouring Ru)", "isotope": "35Cl", "quadrupole_coupling_size_MHz": 30.7, "highest_NQR_line_MHz": 15.4}, "Cl2": {"Vzz_1e21_V_per_m2": 15.3, "asymmetry": 0.23, "Vzz_axis": "at right angles to c (towards a neighbouring Ru)", "isotope": "35Cl", "quadrupole_coupling_size_MHz": 30.2, "highest_NQR_line_MHz": 15.2}}}, "ground_state": {"method": "r²SCAN+rVV10", "program": "dft", "energy_above_hull_meV_per_atom": 41, "magnetic_order": "antiferromagnetic"}, "notes_on_the_results": {"notes": ["By Löwdin's projections, Cl1's p orbital along the axis of Vzz holds 1.64 electrons, and the two across it 1.95 each on average; Cl2's p orbital along the axis of Vzz holds 1.64 electrons, and the two across it 1.92 each on average. These counts move charge from anions to cations, so they compare only between sites with like neighbours, and to about 0.03 electron. In our tests such counts followed large changes of a gradient, but not always those of about 10%."]}, "run_times": {"this_property": ["r²SCAN+rVV10 single point with electric field gradients (20 atoms, 64 k-points, spin-polarised): 19 s on 16 vCPUs (AMD EPYC).", "r²SCAN+rVV10 single point (20 atoms, 64 k-points, spin-polarised): 60 s on 16 vCPUs (Intel Xeon).", "Together these used 21 vCPU-minutes."]}}